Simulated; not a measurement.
{"formula": "Na2Sc2USe6", "space_group": "C2/m", "property": "magnetic ground state among collinear orders", "method": {"name": "r²SCAN+rVV10", "program": "dft", "known_error": "On compounds of Ce, Yb and the actinides in our tests, it told rightly whether a magnet has a net moment or is an antiferromagnet in 29 of 41, and gave moments to 30 of 43 that have no magnetic order. Its competing phases and elements may have used any of our builds. Put on one zero, their energies agreed within 0.13 meV per atom in nine of ten, but about one magnetic run in fifty ended in another state."}, "notes": ["The moments are spins alone, and a site's is that within a sphere whose radius is about 0.4 of its atom's shortest bond.", "A label such as Se1 counts that element's sites, in the structure's order.", "The values with spin–orbit coupling rest on a further run, with no atom moved and the spins started along c. All the others leave it out. A small change in an actinide's spin doesn't show that the coupling matters little.", "A partly filled 5f shell has several states in r²SCAN, and a calculation can end in one that is up to 0.1 eV per atom above the lowest, with another gap and another ranking of the magnetic orders.", "The moments on uranium are the spins alone, without the orbital moment, which opposes the spin and is usually as large or larger. The real moments on uranium, and their order, may be quite different, or they may vanish.", "r²SCAN puts the filled 5f levels of uranium too high and the empty ones too low, so the real gap may be much wider than r²SCAN's."], "caution": "Some of these results are doubtful; see the notes after them.", "values": {"magnetic_order": "antiferromagnetic", "kind_of_order_is_decided_in_this_method": false, "net_moment_μB_per_formula_unit": 0.0, "site_moments_μB": {"U": [1.98, -1.98], "Se1": [0.03, -0.03]}, "with_spin_orbit": {"sizes_of_spin_moments_μB": {"U": 1.84}}, "without_it_on_the_same_k_points": {"sizes_of_spin_moments_μB": {"U": 1.98}}, "list_of_orders_from_another_structure_or_filling": [{"order": "the ground state's order (spins opposed in half of the U–U pairs at 6.88 Å, all at 6.90 Å and none at 7.20 Å)", "energy_meV_per_magnetic_atom": -59}, {"order": "spins opposed in half of the U–U pairs at 6.88 Å, all at 6.90 Å and all at 7.20 Å", "energy_meV_per_magnetic_atom": -59}, {"order": "parallel spins", "energy_meV_per_magnetic_atom": 0}, {"order": "spins opposed in none of the U–U pairs at 6.88 Å, none at 6.90 Å and all at 7.20 Å", "energy_meV_per_magnetic_atom": 0.1}, {"order": "spins opposed in all of the U–U pairs at 6.88 Å, none at 6.90 Å and all at 7.20 Å", "energy_meV_per_magnetic_atom": 3.4}]}, "structure": {"cell": {"a": 6.849, "b": 11.983, "c": 7.226, "beta": 108.3}, "sites": [["Na", "4g", 0, 0.1644, 0], ["Sc", "4h", 0, 0.3327, 0.5], ["U", "2c", 0, 0, 0.5], ["Se", "4i", 0.2718, 0, 0.2763], ["Se", "8j", 0.2447, 0.1727, 0.7234]], "relaxed_in": "r²SCAN+rVV10", "starting_structure": "a calculated one from the Alexandria database"}, "ground_state": {"method": "r²SCAN+rVV10", "program": "dft", "energy_above_hull_meV_per_atom": 22}, "notes_on_the_results": {"notes": ["By their coarse meshes of k-points, the list's energies can be several meV off.", "The magnetic order is undecided, since the lowest states are too close to rank with confidence. One of them has a net moment of 2.0 μB per formula unit, and the values are for another. Spins are opposed in all of the U–U pairs at 6.85 Å and in half at 6.90 Å. The spins form alternating (110) layers, 5.7 Å apart. With its spins parallel, the net moment is 2.00 μB per formula unit, which counts the spin outside the spheres too.", "This is the lowest state found from seven collinear starts. The list's distances and energies, per U, are from rougher runs with fewer k-points, on the structure to which parallel spins first relaxed. With the two compared states relaxed and with the full k-points, this state lies 0.7 meV per U below parallel spins. The gap depends on the order: in r²SCAN+rVV10 and on the same k-points, another state, with a net moment of 2.0 μB per formula unit, has a gap that is 0.16 eV narrower. The list leaves out further states, from +3.4 up.", "Parallel spins gain 73 meV per U by a distortion that changes the crystal's symmetry, to which an opposed order led, and the comparison allows for that. Much of that gain may come from another filling of the f orbitals, and not from the atoms' moves.", "In its magnetic order, a distortion strains the crystal by up to 0.3%, which is averaged out in the structure that is given.", "The list is from before parallel spins gained 73 meV per U, so its differences hold much of that gain, and aren't couplings of the spins."]}}